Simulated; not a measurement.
{"formula": "TiTe3", "space_group": "Cmcm", "property": "Bader charges", "method": {"name": "r²SCAN+rVV10, with Bader's analysis of the density", "program": "our DFT code", "known_error": "In our tests on over 100 crystals, our DFT code's and VASP's mean charges of an element differed by 0.01 e in the median, and by about 0.3 e at most, in perchlorates, where our DFT code's match a calculation with all the electrons."}, "notes": ["Sites are numbered by element in the order of the structure's list, and are given only where an element's atoms differ by 0.05 e or more.", "A Bader charge is not an oxidation state: in a salt it's usually smaller, and in an alloy it also counts how the atoms share the space.", "Our own script averages the atoms' charges, and gives any maximum of the density on a bond between two like atoms of a non-metal or metalloid to those atoms.", "Electrons between the atoms, as in an electride, count as an atom's unless the density has a maximum there.", "The values leave out spin–orbit coupling."], "structure": {"cell": {"a": 5.888, "b": 20.017, "c": 3.75}, "sites": [["Ti", "4c", 0, 0.1676, 0.25], ["Te", "4c", 0, 0.7264, 0.25], ["Te", "8g", 0.2367, 0.9125, 0.25]], "relaxed_in": "r²SCAN+rVV10", "starting_structure": "a calculated one from the Alexandria database"}, "values": {"mean_charges_e": {"Ti": 1.46, "Te": -0.49}, "charges_of_unlike_sites_e": {"Te1": -0.69, "Te2": -0.38}, "mean_basin_volumes_Å3": {"Ti": 11.2, "Te": 33.1}}, "ground_state": {"method": "r²SCAN+rVV10", "program": "our DFT code", "energy_above_hull_meV_per_atom": 45, "magnetic_order": "none"}, "run_times": {"this_property": ["Our DFT code, r²SCAN+rVV10 single point with Bader charges (8 atoms, 440 k-points): 14 s on 16 vCPUs (AMD EPYC)."]}}